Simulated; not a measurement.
{"formula": "Hf6MoIr5", "space_group": "Cmmm", "property": "Mössbauer parameters", "of": {"nucleus": "193Ir"}, "method": {"name": "r²SCAN", "program": "dft", "known_error": "These runs use's own PAW data, which differ from the ground state's."}, "notes": ["Spin–orbit coupling is left out, which can move the gradients at and beside Hf and Ir. In our tests it moved some heavy elements' by next to nothing, and Bi's in Bi₂Se₃ by over half."], "caution": "Some of these results are doubtful; see the notes after them.", "values": {"sites": {"Ir1": {"isomer_shift_mm_per_s": 1.23, "quadrupole_splitting_mm_per_s": -2.38, "Vzz_1e21_V_per_m2": -15.4, "asymmetry": 0.06, "Vzz_axis": "along c"}, "Ir2": {"isomer_shift_mm_per_s": 1.24, "quadrupole_splitting_mm_per_s": 1.16, "Vzz_1e21_V_per_m2": 7.55, "asymmetry": 0.07, "Vzz_axis": "along c"}, "Ir3": {"isomer_shift_mm_per_s": 1.44, "quadrupole_splitting_mm_per_s": 0.17}}, "mean_isomer_shift_mm_per_s": 1.32}, "structure": {"cell": {"a": 4.57, "b": 13.717, "c": 6.666}, "sites": [["Hf", "4k", 0, 0, 0.2495], ["Hf", "8n", 0, 0.3334, 0.2506], ["Mo", "2b", 0.5, 0, 0], ["Ir", "2c", 0.5, 0, 0.5], ["Ir", "4i", 0, 0.1681, 0], ["Ir", "4j", 0, 0.1676, 0.5]], "relaxed_in": "r²SCAN", "starting_structure": "a calculated one from the Alexandria database"}, "ground_state": {"method": "r²SCAN", "program": "dft", "energy_above_hull_meV_per_atom": 35, "magnetic_order": "none"}, "notes_on_the_results": {"notes": ["The parameters are for atoms at rest. Velocities are for the γ ray of 73 keV. The splitting has the sign of eQVzz, for the ground level's tabulated quadrupole moment Q of +751 mb (Stone, IAEA, INDC(NDS)-0833, 2021). A site's number counts its element's sites in the structure's order.", "At Ir2, a coarser mesh of k-points changes the quadrupole splitting by 0.06 mm/s.", "At Ir3, a coarser mesh of k-points changes the quadrupole splitting by 0.07 mm/s.", "So its gradient, in 10²¹ V/m², isn't given as a value: Vzz = +1.08 along c and η = 0.01.", "By Löwdin's projections in the DFT code, Ir1's d orbitals hold 7.97 electrons, and dxy + dx²−y² − (dxz + dyz)/2 − dz² is +0.08, with z along the axis of Vzz; Ir2's d orbitals hold 7.95 electrons, and dxy + dx²−y² − (dxz + dyz)/2 − dz² is −0.12, with z along the axis of Vzz; Ir3's d orbitals hold 8.03 electrons, and dxy + dx²−y² − (dxz + dyz)/2 − dz² is −0.03, with z along the axis of Vzz. These counts move charge from anions to cations, so they compare only between sites with like neighbours, and to about 0.03 electron. A positive imbalance makes Vzz more positive, but uneven p orbitals, which aren't counted, often outweigh it.", "The isomer shift is against Ir metal, from the density at the nucleus by a straight line that is fitted to the measured shifts of 7 sites. So few sites make the known error itself unsure, and five of them are complex ions, which we calculated in salts of our own choice."]}, "run_times": {"this_property": ["r²SCAN single point with electric field gradients (12 atoms, 900 k-points): 77 s on 4 vCPUs (Intel Xeon).", "r²SCAN single point with electric field gradients on a coarser k-mesh as a check (12 atoms, 432 k-points): 2.1 min on 4 vCPUs (Intel Xeon).", "r²SCAN single point (12 atoms, 432 k-points): 35 s on 16 vCPUs (Intel Xeon).", "Together these used 23 vCPU-minutes."]}}